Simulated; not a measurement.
{"formula": "TcSe3O4", "space_group": "Pm", "property": "relaxed structure and formation energy", "method": {"name": "r²SCAN+rVV10", "program": "dft", "known_error": "On crystals of molecules or chains in our tests, it missed measured formation enthalpies by 0.07 eV per atom and volumes by 3% on average. Its competing phases and elements may have used any of our builds. Put on one zero, their energies agreed within 0.13 meV per atom in nine of ten, but about one magnetic run in fifty ended in another state."}, "notes": ["DFT took every step of the relaxation. No distortion of lower symmetry was looked for, except any that an order of spins or orbitals brings, so the crystal may be unstable against one.", "The hull is built from a list of measured and predicted phases of these elements, in the same method. Most of those were relaxed by a learned potential and then loosely by DFT, which in a few left the potential's cell as it was.", "In our tests the cohesive energies of 22 transition metals missed by 0.4 eV per atom on average, and a compound carries its elements' errors in proportion.", "The density takes Tc's mass number as 98.", "A label such as Tc1 counts that element's sites, in the structure's order.", "The formation energy is relative to hcp Tc, trigonal Se and O₂ molecules.", "Our list of phases has no other structure of this formula, so none was compared.", "Technetium has no stable isotope, so this crystal is radioactive."], "caution": "Some of these results are doubtful; see the notes after them.", "values": {"formation_energy_eV_per_atom": -0.775, "energy_above_hull_meV_per_atom": 164, "cohesive_energy_eV_per_atom": 4.04, "band_gap_eV": 0.13, "gap_is_direct": false, "least_direct_gap_eV": 0.35, "density_g_per_cm3": 4.05, "volume_Å3_per_atom": 20.42, "magnetic_order": "none", "dimensions_of_bonding": 1, "is_polar": true, "nearest_neighbours_Å": {"Tc–O": 1.7, "Se–Se": 2.31}, "neighbours": {"Tc1 and Tc2": "4 O at 1.70 to 1.73 Å [TcO₄ tetrahedron]", "Se1": "2 Se at 2.36 Å and 2 O at 2.54 Å", "Se2, Se3 and Se4": "2 Se at 2.31 to 2.37 Å (92 to 99° apart)", "O1, O2, O3, O4 and O6": "1 Tc at 1.70 to 1.72 Å", "O5": "1 Tc at 1.73 Å and 1 Se at 2.54 Å (Tc–O–Se 168°)"}, "lowest_mixture_of_other_formulas": [{"formula": "Tc(SeO3)2", "space_group": "P2_1/c", "share_of_atoms": 0.562, "formation_energy_eV_per_atom": -1.095, "structure_is_by_analogy": true}, {"formula": "Se", "share_of_atoms": 0.25}, {"formula": "TcO2", "space_group": "Pbcn", "share_of_atoms": 0.188, "formation_energy_eV_per_atom": -1.719, "structure_is_by_analogy": true}], "energy_above_that_mixture_meV_per_atom": 164, "lower_form_from_a_second_start": {"space_group": "Pm", "cell": {"a": 7.196, "b": 7.25, "c": 6.188, "beta": 99.38}, "sites": [["Tc", "1a", 0, 0, 0], ["Tc", "1b", 0.1272, 0.5, 0.6187], ["Se", "1a", 0.4151, 0, 0.6437], ["Se", "1b", 0.7357, 0.5, 0.13], ["Se", "2c", 0.4937, 0.3197, 0.2396], ["Se", "2c", 0.6252, 0.2397, 0.6016], ["O", "1a", 0.2244, 0, 0.1431], ["O", "1a", 1.0152, 0, 0.7288], ["O", "1b", 0.2813, 0.5, 0.8625], ["O", "1b", 0.8982, 0.5, 0.6688], ["O", "2c", 0.1669, 0.3097, 0.4702], ["O", "2c", 0.8759, 0.1937, 0.0539]]}}, "structure": {"cell": {"a": 7.297, "b": 7.266, "c": 6.23, "beta": 98.39}, "sites": [["Tc", "1a", 0, 0, 0], ["Tc", "1b", 0.176, 0.5, 0.8181], ["Se", "1a", 0.4352, 0, 0.6803], ["Se", "1b", 0.7137, 0.5, 0.1378], ["Se", "2c", 0.5128, 0.2655, 0.2282], ["Se", "2c", 0.6584, 0.2021, 0.5748], ["O", "1a", 0.2005, 0, 0.1806], ["O", "1a", 1.048, 0, 0.7403], ["O", "1b", 0.1414, 0.5, 1.0821], ["O", "1b", 0.9684, 0.5, 0.6511], ["O", "2c", 0.306, 0.308, 0.7776], ["O", "2c", 0.8681, 0.192, 0.0312]], "relaxed_in": "r²SCAN+rVV10", "before_relaxation": {"source": "a calculated one from the Alexandria database", "space_group": "Pm", "cell": {"a": 7.673, "b": 7.011, "c": 8.218, "beta": 108.52}, "sites": [["Tc", "1a", 0, 0, 0], ["Tc", "1b", 0.2375, 0.5, 0.6721], ["Se", "1a", 0.4812, 0, 0.5532], ["Se", "1b", 0.7428, 0.5, 0.144], ["Se", "2c", 0.5442, 0.2595, 0.1913], ["Se", "2c", 0.7025, 0.1948, 0.4816], ["O", "1a", 0.2359, 0, 0.1072], ["O", "1a", 0.9586, 0, 0.7784], ["O", "1b", 0.2899, 0.5, 0.8936], ["O", "1b", 0.9999, 0.5, 0.5774], ["O", "2c", 0.3312, 0.2964, 0.609], ["O", "2c", 0.9017, 0.2024, 0.0573]]}}, "notes_on_the_results": {"notes": ["With a gap as narrow as this crystal's, r²SCAN+rVV10 can put the wrong valley lowest, as it does in Ge.", "The crystal's relaxation moved far from the starting structure.", "The strongest bonds, judged by their lengths, form chains and separate TcO₄ groups, and the shortest contact between those is Se–O at 2.54 Å.", "Started from a learned potential's guess instead, DFT relaxes the crystal into another form, with space group Pm and 19.91 Å³ per atom, which is 8 meV per atom lower, and which the energy above the hull doesn't count.", "Neighbours in that form: Tc1 and Tc2 have 4 O at 1.70 to 1.73 Å [TcO₄ tetrahedron]. Se1 and Se4 have 2 Se at 2.35 to 2.36 Å (96 to 97° apart). Se2 has 2 Se at 2.36 Å and 2 O at 2.52 Å. Se3 has 3 Se (2 at 2.36 and 1 at 2.61 Å). O1, O2, O3, O4 and O5 have 1 Tc at 1.70 to 1.73 Å. O6 has 1 Tc at 1.73 Å and 1 Se at 2.52 Å (Tc–O–Se 172°).", "In that form the strongest bonds, judged by their lengths, form chains and separate TcO₄ groups, and the shortest contact between those is Se–O at 2.52 Å.", "The other values and the later notes are of the crystal, and not of that form.", "No moments survive from a start with parallel spins.", "The band gap is indirect, from the zone-boundary point k = (0.5, 0, 0) to the zone-boundary point k = (0.5, 0.5, 0). The least direct gap lies at the zone-boundary point k = (0, 0.5, 0). Here k is in the reciprocal axes of the conventional cell.", "In r²SCAN+rVV10, a gap as narrow as this crystal's is often half the real one, or less."]}, "run_times": {"relaxation_and_ground_state": ["The learned potential PET-MAD, first guess at the structure, which DFT may not use (16 atoms): 23 s on 4 vCPUs (Intel Xeon).", "r²SCAN+rVV10 single point, 4 runs (16 atoms): from 19 s (40 k-points, light settings) to 71 s (24 k-points, spin-polarised) on 4 vCPUs (Intel Xeon), summing to 3.0 min.", "r²SCAN+rVV10 single point, 5 runs (16 atoms): from 13 s (40 k-points, spin-polarised, light settings) to 30 s (192 k-points) on 16 vCPUs (Intel Xeon), summing to 1.8 min.", "r²SCAN+rVV10 relaxation, 7 runs (16 atoms): from 9 s (36 k-points, 2 steps) to 81 s (60 k-points, 18 steps) on 16 vCPUs, summing to 3.9 min.", "r²SCAN+rVV10 single point with band energies, 2 runs (16 atoms, 72 k-points): 21 s (bands at 15 k-points) and 42 s (bands at 132 k-points) on 16 vCPUs (Intel Xeon).", "Together these used 2.0 vCPU-hours."]}}